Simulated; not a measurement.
{"formula": "C12H12Br4CuN2", "space_group": "P-1", "property": "orbital make-up of the electronic states", "method": {"name": "r²SCAN+rVV10, with Löwdin's projections of the states", "program": "our DFT code", "known_error": "In our tests on 61 crystals, our DFT code and VASP agreed within 0.05 eV on a centre and 1 point on a share nine times in ten, but another choice of orbitals often changes a share by 10 to 60% of itself, and typically moves a centre by 0.1 eV, or by 0.3 for an early metal's d and 0.7 for a metal's p."}, "notes": ["Our DFT code projects the states on free atoms' orbitals, made orthogonal by Löwdin's method, and our own script averages over energy, so counts and shares are approximate.", "A shell's centre is the mean energy of the middle 80% of its filled states, over all its element's atoms, and its marks are the means around their 10% and 90% points. Its count includes its share of the bonds, so a formally empty shell has one too.", "Energies are from the valence-band top, and states are counted down to −12 eV. A shell may have gaps between its marks, so its centre is a mean and needn't be a level. Weight in a distant band can pull a mark far out, and the centre too.", "The shares of the highest filled and the lowest empty state are means over any states that are degenerate with them. Those within 0.3 eV can differ, since a flatter band nearby can outweigh that state.", "The rest of the states lies in shells that aren't named, such as most elements' outer s, or in no orbital, as between the atoms. Most metals' empty p shells aren't projected on, so their neighbours' counts and shares take in part of that weight.", "These states are calculated without spin–orbit coupling, which would split Br 4p.", "The remaining notes are on the crystal's structure and ground state.", "r²SCAN binds monovalent Cu in halides too weakly against divalent Cu and the metal, by 0.3 to 0.5 eV for each Cu atom in our tests against measurement. So it makes the real CuCl, CuBr and CuI unstable, and halides with less Cu too stable.", "Without a U, the gap in r²SCAN+rVV10 of a compound with moments on an open d shell can be several times too narrow.", "r²SCAN+rVV10 can choose the wrong magnetic order, or give one to a crystal that really has none."], "caution": "Some of these results are doubtful; see the notes after them.", "structure": {"cell": {"a": 6.305, "b": 7.347, "c": 9.439, "alpha": 104.86, "beta": 88.97, "gamma": 115.8}, "sites": [["N", "2i", 0.1148, 0.1428, 0.8448], ["H", "2i", 0.0821, 0.7241, 0.5654], ["H", "2i", 0.2788, 0.9673, 0.5357], ["H", "2i", 0.2799, 0.7348, 0.4279], ["H", "2i", 0.3109, 0.4452, 0.5531], ["H", "2i", 0.3916, 0.5102, 0.2506], ["H", "2i", 0.4654, 0.2842, 0.9328], ["Cu", "1a", 0, 0, 0], ["C", "2i", 0.0171, 0.2232, 0.6305], ["C", "2i", 0.0412, 0.8803, 0.2593], ["C", "2i", 0.1646, 0.8019, 0.4812], ["C", "2i", 0.2565, 0.3579, 0.6349], ["C", "2i", 0.3448, 0.2721, 0.8464], ["C", "2i", 0.4218, 0.3833, 0.7427], ["Br", "2i", 0.0712, 0.7062, 0.8628], ["Br", "2i", 0.361, 0.0614, 0.2457]], "relaxed_in": "r²SCAN+rVV10", "starting_structure": "a measured one from the Crystallography Open Database"}, "values": {"filled_shells": {"N 2p": {"electrons_per_atom": 3.4, "centre_eV": -5.74, "lower_mark_eV": -10.2, "upper_mark_eV": -2.3}, "H 1s": {"electrons_per_atom": 0.7, "centre_eV": -6.01, "lower_mark_eV": -10.2, "upper_mark_eV": -3.7}, "Cu 3d": {"electrons_per_atom": 9.4, "centre_eV": -2.52, "lower_mark_eV": -4.1, "upper_mark_eV": -1.2}, "C 2p": {"electrons_per_atom": 2.8, "centre_eV": -5.61, "lower_mark_eV": -10.0, "upper_mark_eV": -2.2}, "Br 4p": {"electrons_per_atom": 5.3, "centre_eV": -2.14, "lower_mark_eV": -5.0, "upper_mark_eV": -0.8}}, "shares_within_0.3_eV_of_the_valence_band_top_percent": {"Br 4p": 49, "Cu 3d": 25, "N 2p": 15, "C 2p": 4, "H 1s": 1, "the rest": 6}, "shares_within_0.3_eV_of_the_conduction_band_bottom_percent": {"Cu 3d": 47, "Br 4p": 32, "N 2p": 11, "C 2p": 2, "H 1s": 1, "the rest": 7}, "shares_of_the_highest_filled_state_percent": {"Br 4p": 49, "Cu 3d": 24, "N 2p": 15, "C 2p": 4, "H 1s": 1, "the rest": 6}, "shares_of_the_lowest_empty_state_percent": {"Cu 3d": 47, "Br 4p": 31, "N 2p": 12, "C 2p": 3, "H 1s": 1, "the rest": 7}, "other_spins_edge_below_the_valence_band_top_eV": 0.64, "other_spins_edge_above_the_conduction_band_bottom_eV": 1.39, "top_and_bottom_have_opposite_spins": true}, "ground_state": {"method": "r²SCAN+rVV10", "program": "our DFT code", "energy_above_hull_meV_per_atom": 237, "magnetic_order": "ferromagnetic", "kind_of_order_is_decided_in_this_method": false}, "notes_on_the_results": {"notes": ["What a shell has below the lowest energy that is counted, as in the 2s bands of N, O and F, is left out, so its count can be short. That limit may run through a band here, so the marks and centres of N 2p and H 1s may depend on it.", "The remaining notes are on the crystal's structure and ground state.", "The magnetic order is undecided, since the lowest states are too close to rank with confidence.", "The gap depends on the order: in r²SCAN+rVV10 and on the same k-points, another state, with opposed spins and no net moment, has a gap that is 0.08 eV wider."]}, "run_times": {"this_property": ["Our DFT code, r²SCAN+rVV10 single point with density of states (31 atoms, 60 k-points, 540-point k-mesh for the density of states, spin-polarised): 1.8 min on 16 vCPUs (AMD EPYC)."]}}